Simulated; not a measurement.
{"formula": "Cu2CdSnTe2S2", "space_group": "Fmm2", "property": "surface energy and work function", "of": {"face": "(0 1 0)", "terminations": ["Cu2Te2, with CdSnS2 at 2.08 Å beneath it as cut", "CdSnS2, with Cu2Te2 at 2.08 Å beneath it as cut"]}, "method": {"name": "r²SCAN+rVV10 on a slab", "program": "dft", "known_error": "In our r²SCAN tests, work functions were 0.2 eV too low on average and up to 0.7 (37 faces of 16 crystals), and five elements' mean surface energies within 21% of measurement; compounds' are untested."}, "notes": ["The surface stress is rough: in our test on one face of a metal, it went from 0.8 to 1.9 N/m with the mesh and the thickness.", "The cut breaks 4.2 Cu–S (2.32 Å), 2.1 Cd–Te (2.80 Å) and 2.1 Sn–Te (2.73 Å) bonds per nm², for the two new faces together.", "The slab's two sides differ, so its energy and stress are their means, and any pair of numbers is in the order of the terminations.", "The slab is bare and stoichiometric. A learned potential (PET-OMat) chose its cut and starting positions, from which r²SCAN+rVV10 relaxed it, with its middle held. A reconstruction may have been missed, and no other thickness was tried.", "The values leave out spin–orbit coupling.", "The remaining notes are on the crystal's structure and ground state.", "r²SCAN+rVV10 puts Cu's and Ag's filled d levels too high, so such a compound's gap is typically 0.6 to 1.1 eV too narrow, and can close."], "structure": {"cell": {"a": 8.31, "b": 8.333, "c": 11.581}, "sites": [["Cu", "8b", 0.25, 0.25, 0], ["Cd", "4a", 0, 0, 0.2059], ["Sn", "4a", 0, 0, 0.7189], ["Te", "8c", 0, 0.247, 0.3694], ["S", "8d", 0.2372, 0, 0.5879]], "relaxed_in": "r²SCAN+rVV10", "starting_structure": "a calculated one from the Open Quantum Materials Database", "slab": {"atoms": 24, "thickness_A": 12.5, "surface_cell": {"a": 7.13, "b": 7.13, "gamma": 108.7}}}, "values": {"mean_surface_energy_J_per_m2": 0.45, "work_function_eV": [5.34, 5.05], "mean_tensile_surface_stress_averaged_over_directions_N_per_m": 1.1, "outer_atoms_move_out_from_slab_middle_A": [{"Te": {"least": 0.17, "greatest": 0.48}, "Cu": -0.68}, {"Cd": -0.38, "Sn": 0.43, "S": -0.1}]}, "ground_state": {"method": "r²SCAN+rVV10", "program": "dft", "energy_above_hull_meV_per_atom": 58, "magnetic_order": "none"}, "run_times": {"this_property": ["The learned potential PET-OMat, first guess at the structure, which DFT may not use (8 atoms): 9 s on 4 vCPUs (AMD EPYC).", "The learned potential PET-OMat, screening and relaxations of candidate slabs, 3 runs (at most 112 atoms): from 42 s (1 face) to 5.8 min (13 faces) on 16 vCPUs (AMD EPYC), summing to 8.3 min.", "r²SCAN+rVV10 relaxation in a fixed cell, 4 runs (cell with vacuum): from 55 s (24 atoms, 36 k-points, 5 steps) to 8.2 min (48 atoms, 24 k-points, 16 steps) on 16 vCPUs (AMD EPYC), summing to 15 min.", "r²SCAN+rVV10 single point, 7 runs: from 23 s (8 atoms, 1,024 k-points) to 2.9 min (48 atoms, 40 k-points, cell with vacuum) on 16 vCPUs (AMD EPYC), summing to 11 min.", "r²SCAN+rVV10 single point with band energies, 2 runs (cell with vacuum): 1.8 min (24 atoms, 100 k-points, bands at 38 k-points) and 3.7 min (48 atoms, 40 k-points, bands at 17 k-points) on 16 vCPUs (AMD EPYC).", "Together these used 11 vCPU-hours.", "These runs were for 4 cuts of its faces together."]}}